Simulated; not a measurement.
{"formula": "CrSnO(BO3)", "space_group": "Pnma", "property": "electric field gradients and quadrupole couplings", "method": {"name": "r²SCAN+U (U = 1 eV on Cr)", "program": "dft", "known_error": "In our tests on 74 crystals, none a known magnet or with a U, 83 quadrupole couplings lay typically 10% from the measured ones, but small ones can be far off, and in four salts with nearly degenerate d orbitals Fe's Mössbauer splittings were mostly 1.6 to 3 times too large."}, "notes": ["The gradients are for atoms at rest. Vzz is the tensor's principal value of largest size. A coupling is the size of eQVzz/h, for the isotope's tabulated quadrupole moment Q (Stone, IAEA, INDC(NDS)-0833, 2021). A site's number counts its element's sites in the structure's order.", "Spin–orbit coupling is left out, which can move the gradients at and beside Sn. In our tests it moved some heavy elements' by next to nothing, and Bi's in Bi₂Se₃ by over half.", "The gradients are those of the magnetic state, whose order, uneven filling of the orbitals or slight distortion can give a site a gradient or an asymmetry that the structure's symmetry forbids. Where it makes a site's atoms differ, the largest is given. An NQR line leaves out the hyperfine field of that order, which would split it.", "The remaining notes are on the crystal's structure and ground state.", "In our tests on oxides, the gap in r²SCAN with a U missed measured ones by 0.5 eV on average, and was about as often too wide as too narrow.", "r²SCAN+U can choose the wrong magnetic order, or give one to a crystal that really has none."], "caution": "Some of these results are doubtful; see the notes after them.", "values": {"sites": {"Cr": {"Vzz_1e21_V_per_m2": -4.49, "asymmetry": 0.57, "isotope": "53Cr", "quadrupole_coupling_size_MHz": 16.3, "highest_NQR_line_MHz": 8.58}, "Sn": {"Vzz_1e21_V_per_m2": -18.3, "asymmetry": 0.33}, "B": {"Vzz_1e21_V_per_m2": 2.47, "asymmetry": 0.05, "Vzz_axis": "at 87° to its shortest bond (to O)", "isotope": "11B", "quadrupole_coupling_size_MHz": 2.43, "highest_NQR_line_MHz": 1.21}, "O1": {"Vzz_1e21_V_per_m2": 6.4, "asymmetry": 0.53, "isotope": "17O", "quadrupole_coupling_size_MHz": 3.96, "highest_NQR_line_MHz": 1.13}, "O2": {"Vzz_1e21_V_per_m2": 1.64, "asymmetry": 0.12, "isotope": "17O", "quadrupole_coupling_size_MHz": 1.02, "highest_NQR_line_MHz": 0.304}, "O3": {"Vzz_1e21_V_per_m2": -6.26, "asymmetry": 0.91, "isotope": "17O", "quadrupole_coupling_size_MHz": 3.88, "highest_NQR_line_MHz": 1.04}}}, "structure": {"cell": {"a": 7.255, "b": 5.869, "c": 7.888}, "sites": [["Cr", "4a", 0, 0, 0], ["Sn", "4c", 0.092, 0.25, 0.3607], ["B", "4c", 0.2792, 0.25, 0.7705], ["O", "4c", 0.1642, 0.25, 0.9091], ["O", "4c", 0.3978, 0.25, 0.3676], ["O", "8d", 0.162, 0.5469, 0.2012]], "relaxed_in": "r²SCAN+U (U = 1 eV on Cr)", "starting_structure": "a guess, made by putting other elements into another crystal's structure, and relaxing or resizing it with learned potentials"}, "ground_state": {"method": "r²SCAN+U", "program": "dft", "energy_above_hull_meV_per_atom": 0, "magnetic_order": "antiferromagnetic"}, "notes_on_the_results": {"notes": ["Among the atoms of B, Vzz lies along 2 different directions.", "By Löwdin's projections, B's p orbital along the axis of Vzz holds 0.54 electrons, and the two across it 0.63 each on average. These counts move charge from anions to cations, so they compare only between sites with like neighbours, and to about 0.03 electron. In our tests an imbalance of under 0.2 electron followed the gradient poorly.", "Where the asymmetry is near 1, Vzz's sign and axis say little."]}, "run_times": {"this_property": ["r²SCAN+U single point with electric field gradients (28 atoms, 128 k-points, spin-polarised): 33 s on 16 vCPUs (AMD EPYC).", "r²SCAN+U single point (28 atoms, 128 k-points, spin-polarised): 72 s on 16 vCPUs (AMD EPYC).", "Together these used 28 vCPU-minutes."]}}